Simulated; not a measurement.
{"formula": "Al4(P2S6)3", "space_group": "C2", "property": "Raman spectrum", "method": {"name": "harmonic modes at Γ, from force constants by displacements in r²SCAN+rVV10, and Born charges and Raman tensors by perturbation theory in r²SCAN, with Placzek's formula for a powder's areas at 532 nm and 300 K, off resonance", "program": "The DFT code, with our own scripts for the modes, their symmetries and their areas", "known_error": "In our tests on 40 insulators, half of 110 measured Raman lines were met within 1.4%, and nine in ten within 7%; the line of largest area was the one that is measured strongest in 8 of 10 crystals (whose spectra we took from memory), and no efficiency was set against a measured one."}, "notes": ["Strongest means of largest area. Widths aren't calculated, and a narrow line may stand taller.", "Only a few kinds of bond are examined in naming a mode's motion, so it may also stretch others.", "Polar modes are given at their transverse frequencies, with only the Raman area that is scattered within about 15 cm⁻¹ of those. Their longitudinal and oblique waves scatter at other frequencies, and are left out of the lines, the total and the shares.", "Stability away from Γ wasn't calculated.", "The remaining notes are on the crystal's structure and ground state.", "The gap in r²SCAN+rVV10 is typically 20 to 30% too narrow, by our tests."], "caution": "Some of these results are doubtful; see the notes after them.", "values": {"lines_allowed_by_symmetry": 81, "strongest_line_cm-1": 390, "strongest_line_percent_of_area": 40, "strongest_line_efficiency_1e-9_per_cm_per_sr": 2100, "total_efficiency_1e-9_per_cm_per_sr": 5200, "lines": [{"frequency_cm-1": 87, "symmetry": "B", "area_percent_of_strongest": "<1", "kinetic_energy_and_motion": "S 75%, P 20%"}, {"frequency_cm-1": 91, "symmetry": "A", "area_percent_of_strongest": "<1", "kinetic_energy_and_motion": "S 76%, P 17%"}, {"frequency_cm-1": 93, "symmetry": "B", "area_percent_of_strongest": "<1", "kinetic_energy_and_motion": "S 85%"}, {"frequency_cm-1": 95, "symmetry": "A", "area_percent_of_strongest": "<1", "kinetic_energy_and_motion": "S 84%"}, {"frequency_cm-1": 116, "symmetry": "B", "area_percent_of_strongest": "<1", "kinetic_energy_and_motion": "S 64%, Al 24%"}, {"frequency_cm-1": 122, "symmetry": "B", "area_percent_of_strongest": "<1", "kinetic_energy_and_motion": "S 68%, Al 24%"}, {"frequency_cm-1": 123, "symmetry": "A", "area_percent_of_strongest": "<1", "kinetic_energy_and_motion": "S 69%, Al 26%"}, {"frequency_cm-1": 128, "symmetry": "B", "area_percent_of_strongest": "<1", "kinetic_energy_and_motion": "S 60%, Al 28%"}, {"frequency_cm-1": 130, "symmetry": "A", "area_percent_of_strongest": "<1", "kinetic_energy_and_motion": "S 77%"}, {"frequency_cm-1": 131, "symmetry": "B", "area_percent_of_strongest": "<1", "kinetic_energy_and_motion": "S 73%"}, {"frequency_cm-1": 133, "symmetry": "A", "area_percent_of_strongest": "<1", "kinetic_energy_and_motion": "S 85%"}, {"frequency_cm-1": 136, "symmetry": "A", "area_percent_of_strongest": 5, "kinetic_energy_and_motion": "S 75%, P 22%"}, {"frequency_cm-1": 137, "symmetry": "B", "area_percent_of_strongest": 5, "kinetic_energy_and_motion": "S 77%, P 19%"}, {"frequency_cm-1": 142, "symmetry": "B", "area_percent_of_strongest": 4, "kinetic_energy_and_motion": "S 86%"}, {"frequency_cm-1": 143, "symmetry": "A", "area_percent_of_strongest": 2, "kinetic_energy_and_motion": "S 67%, P 22%"}, {"frequency_cm-1": 144, "symmetry": "A", "area_percent_of_strongest": 5, "kinetic_energy_and_motion": "S 88%"}, {"frequency_cm-1": 149, "symmetry": "B", "area_percent_of_strongest": "<1", "kinetic_energy_and_motion": "S 87%"}, {"frequency_cm-1": 164, "symmetry": "A", "area_percent_of_strongest": 1, "kinetic_energy_and_motion": "S 85%"}, {"frequency_cm-1": 165, "symmetry": "B", "area_percent_of_strongest": 1, "kinetic_energy_and_motion": "S 84%"}, {"frequency_cm-1": 165, "symmetry": "A", "area_percent_of_strongest": 6, "kinetic_energy_and_motion": "S 96%"}, {"frequency_cm-1": 168, "symmetry": "B", "area_percent_of_strongest": "<1", "kinetic_energy_and_motion": "S 95%"}, {"frequency_cm-1": 176, "symmetry": "B", "area_percent_of_strongest": 2, "kinetic_energy_and_motion": "S 68%, Al 20%"}, {"frequency_cm-1": 178, "symmetry": "A", "area_percent_of_strongest": 2, "kinetic_energy_and_motion": "S 68%, Al 18%"}, {"frequency_cm-1": 179, "symmetry": "B", "area_percent_of_strongest": "<1", "kinetic_energy_and_motion": "S 70%, Al 25%"}, {"frequency_cm-1": 195, "symmetry": "A", "area_percent_of_strongest": 2, "kinetic_energy_and_motion": "S 81%"}, {"frequency_cm-1": 204, "symmetry": "B", "area_percent_of_strongest": "<1", "kinetic_energy_and_motion": "P 52%, Al 26%, S 22%"}, {"frequency_cm-1": 214, "symmetry": "B", "area_percent_of_strongest": 2, "kinetic_energy_and_motion": "S 82%"}, {"frequency_cm-1": 216, "symmetry": "A", "area_percent_of_strongest": 2, "kinetic_energy_and_motion": "S 81%"}, {"frequency_cm-1": 223, "symmetry": "B", "area_percent_of_strongest": "<1", "kinetic_energy_and_motion": "S 77%"}, {"frequency_cm-1": 223, "symmetry": "A", "area_percent_of_strongest": "<1", "kinetic_energy_and_motion": "S 77%"}, {"frequency_cm-1": 231, "symmetry": "A", "area_percent_of_strongest": 2, "kinetic_energy_and_motion": "S 72%, P 16%"}, {"frequency_cm-1": 233, "symmetry": "B", "area_percent_of_strongest": 2, "kinetic_energy_and_motion": "S 73%, Al 16%"}, {"frequency_cm-1": 235, "symmetry": "A", "area_percent_of_strongest": "<1", "kinetic_energy_and_motion": "S 72%, P 18%"}, {"frequency_cm-1": 244, "symmetry": "B", "area_percent_of_strongest": "<1", "kinetic_energy_and_motion": "S 52%, Al 35%"}, {"frequency_cm-1": 244, "symmetry": "B", "area_percent_of_strongest": "<1", "kinetic_energy_and_motion": "S 53%, Al 30%, P 17%"}, {"frequency_cm-1": 246, "symmetry": "A", "area_percent_of_strongest": "<1", "kinetic_energy_and_motion": "Al 46%, S 45%"}, {"frequency_cm-1": 246, "symmetry": "B", "area_percent_of_strongest": "<1", "kinetic_energy_and_motion": "S 62%, P 21%, Al 17%"}, {"frequency_cm-1": 247, "symmetry": "A", "area_percent_of_strongest": "<1", "kinetic_energy_and_motion": "S 70%, P 20%"}, {"frequency_cm-1": 255, "symmetry": "B", "area_percent_of_strongest": "<1", "kinetic_energy_and_motion": "S 76%, P 16%"}, {"frequency_cm-1": 256, "symmetry": "A", "area_percent_of_strongest": 1, "kinetic_energy_and_motion": "S 80%"}, {"frequency_cm-1": 267, "symmetry": "B", "area_percent_of_strongest": 8, "kinetic_energy_and_motion": "S 69%, P 20%"}, {"frequency_cm-1": 267, "symmetry": "A", "area_percent_of_strongest": 5, "kinetic_energy_and_motion": "S 73%, P 17%"}, {"frequency_cm-1": 270, "symmetry": "B", "area_percent_of_strongest": "<1", "kinetic_energy_and_motion": "S 65%, Al 30%"}, {"frequency_cm-1": 271, "symmetry": "A", "area_percent_of_strongest": 4, "kinetic_energy_and_motion": "S 66%, Al 25%"}, {"frequency_cm-1": 271, "symmetry": "A", "area_percent_of_strongest": 13, "kinetic_energy_and_motion": "S 92%"}, {"frequency_cm-1": 277, "symmetry": "A", "area_percent_of_strongest": 4, "kinetic_energy_and_motion": "S 84%"}, {"frequency_cm-1": 281, "symmetry": "B", "area_percent_of_strongest": 1, "kinetic_energy_and_motion": "S 63%, Al 29%"}, {"frequency_cm-1": 283, "symmetry": "A", "area_percent_of_strongest": 2, "kinetic_energy_and_motion": "S 63%, Al 29%"}, {"frequency_cm-1": 284, "symmetry": "B", "area_percent_of_strongest": 1, "kinetic_energy_and_motion": "S 65%, Al 27%"}, {"frequency_cm-1": 288, "symmetry": "A", "area_percent_of_strongest": 5, "kinetic_energy_and_motion": "S 78%"}, {"frequency_cm-1": 288, "symmetry": "B", "area_percent_of_strongest": 5, "kinetic_energy_and_motion": "S 78%"}, {"frequency_cm-1": 305, "symmetry": "A", "area_percent_of_strongest": 8, "kinetic_energy_and_motion": "S 71%, Al 24%"}, {"frequency_cm-1": 305, "symmetry": "B", "area_percent_of_strongest": 7, "kinetic_energy_and_motion": "S 69%, Al 26%"}, {"frequency_cm-1": 308, "symmetry": "A", "area_percent_of_strongest": 18, "kinetic_energy_and_motion": "S 63%, Al 32%"}, {"frequency_cm-1": 327, "symmetry": "B", "area_percent_of_strongest": "<1", "kinetic_energy_and_motion": "S 55%, Al 43%"}, {"frequency_cm-1": 343, "symmetry": "A", "area_percent_of_strongest": "<1", "kinetic_energy_and_motion": "S 52%, Al 47%"}, {"frequency_cm-1": 343, "symmetry": "B", "area_percent_of_strongest": "<1", "kinetic_energy_and_motion": "S 52%, Al 47%"}, {"frequency_cm-1": 351, "symmetry": "B", "area_percent_of_strongest": "<1", "kinetic_energy_and_motion": "S 48%, Al 48%"}, {"frequency_cm-1": 352, "symmetry": "A", "area_percent_of_strongest": "<1", "kinetic_energy_and_motion": "S 48%, Al 47%"}, {"frequency_cm-1": 384, "symmetry": "A", "area_percent_of_strongest": "<1", "kinetic_energy_and_motion": "S 82%"}, {"frequency_cm-1": 384, "symmetry": "B", "area_percent_of_strongest": "<1", "kinetic_energy_and_motion": "S 82%"}, {"frequency_cm-1": 388, "symmetry": "B", "area_percent_of_strongest": "<1", "kinetic_energy_and_motion": "S 63%, Al 35%"}, {"frequency_cm-1": 390, "symmetry": "A", "area_percent_of_strongest": 100, "kinetic_energy_and_motion": "S 87%"}, {"frequency_cm-1": 447, "symmetry": "B", "area_percent_of_strongest": "<1", "kinetic_energy_and_motion": "S 66%, P 28%; stretches P–S"}, {"frequency_cm-1": 447, "symmetry": "A", "area_percent_of_strongest": "<1", "kinetic_energy_and_motion": "S 65%, P 28%; stretches P–S"}, {"frequency_cm-1": 459, "symmetry": "B", "area_percent_of_strongest": "<1", "kinetic_energy_and_motion": "S 51%, P 29%, Al 20%"}, {"frequency_cm-1": 526, "symmetry": "B", "area_percent_of_strongest": "<1", "kinetic_energy_and_motion": "P 67%, S 31%; stretches P–S"}, {"frequency_cm-1": 527, "symmetry": "A", "area_percent_of_strongest": "<1", "kinetic_energy_and_motion": "P 68%, S 31%; stretches P–S"}, {"frequency_cm-1": 542, "symmetry": "A", "area_percent_of_strongest": "<1", "kinetic_energy_and_motion": "P 72%, S 27%; stretches P–S"}, {"frequency_cm-1": 548, "symmetry": "B", "area_percent_of_strongest": "<1", "kinetic_energy_and_motion": "P 57%, S 41%; stretches P–S"}, {"frequency_cm-1": 555, "symmetry": "B", "area_percent_of_strongest": "<1", "kinetic_energy_and_motion": "P 56%, S 42%; stretches P–S"}, {"frequency_cm-1": 555, "symmetry": "A", "area_percent_of_strongest": "<1", "kinetic_energy_and_motion": "P 56%, S 43%; stretches P–S"}, {"frequency_cm-1": 598, "symmetry": "A", "area_percent_of_strongest": 2, "kinetic_energy_and_motion": "P 74%, S 26%; stretches P–S"}, {"frequency_cm-1": 599, "symmetry": "B", "area_percent_of_strongest": 2, "kinetic_energy_and_motion": "P 74%, S 26%; stretches P–S"}, {"frequency_cm-1": 602, "symmetry": "A", "area_percent_of_strongest": 7, "kinetic_energy_and_motion": "P 72%, S 27%; stretches P–S"}, {"frequency_cm-1": 615, "symmetry": "A", "area_percent_of_strongest": 2, "kinetic_energy_and_motion": "P 63%, S 35%; stretches P–S"}, {"frequency_cm-1": 618, "symmetry": "A", "area_percent_of_strongest": "<1", "kinetic_energy_and_motion": "P 62%, S 36%; stretches P–S"}, {"frequency_cm-1": 619, "symmetry": "B", "area_percent_of_strongest": "<1", "kinetic_energy_and_motion": "P 62%, S 36%; stretches P–S"}, {"frequency_cm-1": 635, "symmetry": "B", "area_percent_of_strongest": "<1", "kinetic_energy_and_motion": "P 61%, S 38%; stretches P–S"}, {"frequency_cm-1": 636, "symmetry": "A", "area_percent_of_strongest": "<1", "kinetic_energy_and_motion": "P 61%, S 38%; stretches P–S"}, {"frequency_cm-1": 638, "symmetry": "B", "area_percent_of_strongest": "<1", "kinetic_energy_and_motion": "P 61%, S 37%; stretches P–S"}], "optical_modes_by_where_symmetry_allows_them": {"Raman and infrared": "40A + 41B"}, "mean_electronic_permittivity": 5.7}, "structure": {"cell": {"a": 17.579, "b": 10.152, "c": 6.72, "beta": 106.93}, "sites": [["Al", "2a", 0, 0, 0], ["Al", "2a", 0, 0.3489, 0], ["Al", "4c", 0.1741, 0.5222, 0.0011], ["P", "4c", 0.015, 0.6827, 0.1686], ["P", "4c", 0.1462, 0.1757, 0.8327], ["P", "4c", 0.1881, 0.1874, 0.1693], ["S", "4c", 0.08, 0.8466, 0.2535], ["S", "4c", 0.0773, 0.0158, 0.7556], ["S", "4c", 0.0784, 0.1773, 0.2327], ["S", "4c", 0.0853, 0.5127, 0.2326], ["S", "4c", 0.087, 0.6712, 0.7557], ["S", "4c", 0.0859, 0.3555, 0.7675], ["S", "4c", 0.246, 0.3584, 0.2469], ["S", "4c", 0.2467, 0.1782, 0.7478], ["S", "4c", 0.2485, 0.5214, 0.7483]], "relaxed_in": "r²SCAN+rVV10", "starting_structure": "a calculated one from the Materials Project"}, "ground_state": {"method": "r²SCAN+rVV10", "program": "dft", "energy_above_hull_meV_per_atom": 0, "magnetic_order": "none"}, "notes_on_the_results": {"notes": ["In the vibration at 390 cm⁻¹, with the largest move of an atom taken as 0.1 Å, the first-order changes of length include +0.06 to +0.10 Å for P–S (2.00 to 2.10 Å long, and changing most at 2.10), +0.12 Å for P–P (2.17 Å long) and −0.05 to −0.01 Å for Al–S (2.42 to 2.52 Å long, and changing most at 2.43).", "For the three strongest lines, the sites with at least 15% of the kinetic energy are: none in the A line at 390 cm⁻¹; Al3 (19%) in the A line at 308 cm⁻¹; S3 (24%) and S5 (17%) in the A line at 271 cm⁻¹. An element's sites are numbered in the structure's order.", "With a least direct gap of only 2.56 eV in r²SCAN+rVV10, the Raman strengths are rough, and in our test a gap of 1.2 eV gave ZnO the wrong strongest line. They grow fast as a gap narrows, so any error in the gap shows in them, and a laser of 2.33 eV that is near the real gap, or above it, gives other strengths, by resonance."]}, "run_times": {"this_property": ["r²SCAN+rVV10 finite-difference Γ-point phonons with their ground state (28 atoms, 32 k-points): 9.4 min on 16 vCPUs (AMD EPYC).", "r²SCAN DFPT permittivity and Born charges with their ground state (28 atoms, 32 k-points, further k-points of its own for the field's response): 67 s on 16 vCPUs (AMD EPYC).", "r²SCAN DFPT Raman tensors and χ⁽²⁾ with their ground state (28 atoms, 36 k-points, further k-points of its own for the field's response): 4.7 min on 16 vCPUs (AMD EPYC).", "Together these used 4.0 vCPU-hours."]}}